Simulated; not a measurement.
{"series": "W in place of Cu at the grain boundaries of CuAl2 (θ phase)", "what_changes": "the boundary", "about": "These values are gathered from the members' own records, and the series may have further members that aren't given here. A pair of members is compared in the methods that have both. The methods disagree on it if two put it in opposite orders, each by more than any stated margin, and it's otherwise too close to tell if one is within that margin. Signs are counted likewise. A percentage is null where the mean size is within the margin. Agreement between methods doesn't show that they're right.", "quantities": [{"quantity": "segregation energy, in eV: the guest's lowest form at the boundary less its lowest in the bulk, so negative where it's bound", "methods_and_checks": ["r²SCAN relaxations, from a learned potential's search, with the other methods as single points on those structures, scaled to their own lattices. They're at 0 K, with one guest in a small periodic cell. A guest is kept to its named sort of site, in the bulk too, though it may prefer another. In our tests on 6 cases in conducting compounds, twice the area moved the lowest segregation energy by 0.03 eV on average (3% of the mean size, and at most 0.05 eV), and the change in the work of separation by 0.02 eV on average (2% of the mean size, and at most 0.03 eV). Harder searches on other potentials found a form over 0.05 eV lower, in the bulk or at the boundary, in 1 of 20 random cases, and on the faces in 1 of 20. The wider cells were of NiAl, RuAl and TiN, the searches were in those, ZrN and TaN, and neither had a silicide or an antisite. Too few measurements could be compared to pass or fail our segregation energies in conducting compounds. Against the only one, a loosely measured free energy in NiAl, r²SCAN bound the guest too strongly, by 438% of the measured size."], "members": [{"member": "(101)[010] symmetric tilt boundary", "r²SCAN": -0.13, "PBEsol": -0.1, "RPBE": -0.11}, {"member": "(112)[1-10] symmetric tilt boundary", "r²SCAN": -1.02, "PBEsol": -0.85, "RPBE": -0.71}, {"member": "Σ5 (310)[001] symmetric tilt boundary", "note": "A form that counts at the boundary moves three or more of the host's atoms by over 0.6 Å in this narrow cell, so its energy may depend on the coverage. ", "r²SCAN": -0.3, "PBEsol": -0.05, "RPBE": -0.19}, {"member": "(211) twin boundary", "r²SCAN": -0.73, "PBEsol": -0.61, "RPBE": -0.58}], "agreement": {"margin": 0.05, "all methods": {"on_each_member's_sign": {"agree": 3, "disagree": 0, "too_close_to_tell": 1}, "on_each_pair's_order": {"agree": 5, "disagree": 0, "too_close_to_tell": 1}}, "PBEsol against r²SCAN": {"on_each_member's_sign": {"agree": 3, "disagree": 0, "too_close_to_tell": 1}, "on_each_pair's_order": {"agree": 5, "disagree": 0, "too_close_to_tell": 1}, "mean_difference": 0.143, "mean_absolute_difference_as_percent_of_the_mean_size": 26.1, "mean_absolute_difference_in_changes_between_members_as_percent_of_their_mean_size": 22.9}, "RPBE against r²SCAN": {"on_each_member's_sign": {"agree": 4, "disagree": 0}, "on_each_pair's_order": {"agree": 6, "disagree": 0}, "mean_difference": 0.148, "mean_absolute_difference_as_percent_of_the_mean_size": 27.1, "mean_absolute_difference_in_changes_between_members_as_percent_of_their_mean_size": 29.4}}}, {"quantity": "change in the ideal work of separation, in eV for each guest, when the boundary is parted into two free faces, with the guest in its lowest form on or just under either face", "methods_and_checks": ["r²SCAN relaxations, from a learned potential's search, with the other methods as single points on those structures, scaled to their own lattices. They're at 0 K, with one guest in a small periodic cell. A guest is kept to its named sort of site, in the bulk too, though it may prefer another. In our tests on 6 cases in conducting compounds, twice the area moved the lowest segregation energy by 0.03 eV on average (3% of the mean size, and at most 0.05 eV), and the change in the work of separation by 0.02 eV on average (2% of the mean size, and at most 0.03 eV). Harder searches on other potentials found a form over 0.05 eV lower, in the bulk or at the boundary, in 1 of 20 random cases, and on the faces in 1 of 20. The wider cells were of NiAl, RuAl and TiN, the searches were in those, ZrN and TaN, and neither had a silicide or an antisite. Too few measurements could be compared to pass or fail our changes to cohesion in conducting compounds. r²SCAN had the right sign for 0 of 2 guests that mechanical tests find to strengthen NiAl's boundaries, or for 2 of 2 with the guest left where the cut finds it. No other compound was checked."], "members": [{"member": "(101)[010] symmetric tilt boundary", "r²SCAN": 0.04, "PBEsol": 0.04, "RPBE": 0.05}, {"member": "(112)[1-10] symmetric tilt boundary", "note": "So its faces are metastable, and the value of a guest that disturbs them is unsure by up to about 0.7 eV."}, {"member": "Σ5 (310)[001] symmetric tilt boundary", "note": "A form that counts at the boundary moves three or more of the host's atoms by over 0.6 Å in this narrow cell, so its energy may depend on the coverage. A form that counts on the faces moves three or more of the host's atoms by over 0.6 Å in this narrow cell, so its energy may depend on the coverage. ", "r²SCAN": 0.15, "PBEsol": 0.08, "RPBE": 0.3}, {"member": "(211) twin boundary", "note": "A form that counts on the faces moves three or more of the host's atoms by over 0.6 Å in this narrow cell, so its energy may depend on the coverage. ", "r²SCAN": 0.04, "PBEsol": 0.1, "RPBE": 0.05}]}]}